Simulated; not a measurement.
{"formula": "MgGeN2", "space_group": "Pna2_1", "property": "point defect", "of": {"defect": "Li on Mg's site"}, "method": {"name": "r²SCAN supercell at one k-point, searched from several starting structures in PBEsol, corrected for its size, and set against HSE06's band edges", "program": "VASP 6.6.1, with our DFT code for the band edges and the permittivity, and pydefect 0.10.1 for the correction", "known_error": "Twenty-four acceptors' levels were 0.26 eV from measured ones on average, and mostly too deep, and localised holes were up to 0.8 eV too deep; formation energies were 0.5 eV off for Schottky and Frenkel pairs, nearly all in halides, and a like calculation of neutral oxygen vacancies was 0.8 eV off."}, "notes": ["Charges from +1 to −1 were calculated, in a supercell of 64 atoms whose images lie 10.0 Å apart. There, at one mean-value k-point, away from Γ, VASP relaxed eight defect structures with PBEsol, and then, with r²SCAN, the best at each charge that the defect held. A relaxation stops, often at its first step in the second functional, once it is predicted to gain under 4 meV more in the first or 8 meV in the second, and that gain is counted. One that runs out of steps may have up to 50 meV left. The size correction (after Kumagai and Oba) uses a static permittivity of 8.0 to 9.4 by axis.", "The remaining notes are on the crystal's structure and ground state.", "The gap in r²SCAN is typically 20 to 30% too narrow, by our tests."], "caution": "Some of these results are doubtful; see the notes after them.", "structure": {"cell": {"a": 5.497, "b": 6.606, "c": 5.171}, "sites": [["Mg", "4a", 0.0849, 0.1234, 0], ["Ge", "4a", 0.0736, 0.6258, 0.0078], ["N", "4a", 0.0598, 0.6066, 0.3673], ["N", "4a", 0.1006, 0.1439, 0.406]], "relaxed_in": "r²SCAN", "starting_structure": "a calculated one from the Materials Project"}, "values": {"host_band_gap_eV": 4.14, "stable_charges": [0, -1], "further_charges_may_be_stable": true, "transition_levels": [{"charges": "0/-1", "above_valence_band_eV": 1.03, "below_conduction_band_eV": 3.11, "kind": "hole localised at the defect"}], "formation_energy_with_fermi_level_at_valence_band_top_eV": {"0": 2.53, "-1": 3.56}, "formation_energy_with_fermi_level_in_mid_gap_eV": 1.49, "growth_for_these_energies": {"favours_the_defect": "most", "chemical_potentials_from_elements_at_0_K_eV": {"Li": -0.58, "Mg": -0.85}, "in_equilibrium_with": ["N₂ gas at 1000 K and 1 bar", "solid LiGe from the Materials Project"]}, "unpaired_electrons": {"0": 1, "-1": 0}, "capture_of_a_carrier": {"charge_before": 0, "captures": "electron", "zero_phonon_line_eV": 3.11, "relaxation_energy_eV": 0.74, "mean_phonon_energy_meV": 60, "huang_rhys_factor": 12.3, "classical_barrier_to_nonradiative_capture_eV": 1.9, "emission_peak_if_radiative_eV": 2.37, "emission_width_at_300_K_eV": 0.55}}, "ground_state": {"method": "r²SCAN", "program": "our DFT code", "energy_above_hull_meV_per_atom": 0, "magnetic_order": "none"}, "notes_on_the_results": {"notes": ["Aligned by the mean electrostatic potential, HSE06's valence-band top lies 0.58 eV below r²SCAN's, and its conduction-band bottom 0.18 eV above r²SCAN's, whose gap is 3.38 eV with the supercell's settings. Unless it is said below, a deep level stays put while those edges move, so its depth changes by that edge's shift.", "At the level (0/−1) the hole is localised on a single N (one with 2 Ge, 1 Li and 1 Mg neighbours). Its energy is taken from the orbital that it empties, in the distorted cell with that orbital filled, since r²SCAN would spread it out, and moves with the valence-band top from r²SCAN to HSE06. It isn't known whether the defect can turn positive, since no starting structure put a second hole into the first one's distortion.", "At a charge of −1, it has 4 N at 2.05 to 2.12 Å, where Mg had 4 N at 2.07 to 2.11 Å. At a charge of 0 the defect has the localised hole. 62% of its orbital is on one N, with 15% in all on two more N nearby. The first N's 2 bonds to Ge, of 1.85 Å, lengthen by 0.05 Å, its bond to Mg, of 2.05 Å, lengthens by 0.04 Å, and its bond to Li, of 2.09 Å, lengthens by 0.40 Å. The N moves 0.21 Å relative to those neighbours.", "At a charge of 0 the defect can capture an electron from the conduction-band bottom, which frees 3.11 eV. The atoms then move, by 1.6 amu^½ Å in mass-weighted distance, and give 0.74 eV to phonons, so the emission peaks at 2.37 eV. Of that relaxation, 0.20 eV is the correction for the cell's size, mostly for the ions' polarisation beyond it. The motion and its forces are only those within the cell. By the forces that set off that motion, the phonons' mean energy is 60 meV, and so the Huang–Rhys factor is 12. That makes the band 0.50 eV wide at half its height in the cold, and 0.55 eV at 300 K. The two states' parabolas cross 1.9 eV up, which is the classical barrier to capture without light. Any error in HSE06's gap passes into these energies. Stiff modes rule the phonons' mean energy, so the Huang–Rhys factor is a lower bound. In our tests in GaN, this method's emission peaks were 0.15 to 0.9 eV too low.", "With the Fermi level at the valence-band top, the formation energy is 3.86 eV at a charge of +1. By these runs that charge is never stable, and in a larger cell the defect may not keep it.", "N₂ is taken as no richer than at 1000 K and 1 bar, and all else is at 0 K. With the Fermi level less than 0.58 eV below the conduction-band bottom its energy is below zero, so it would form until it had pushed the Fermi level back.", "Only the nearest neighbours are listed, so longer bonds may be left out. HSE06 often makes so wide a gap too narrow, by a few tenths of an eV or, in the widest, by over 2 eV, so levels may lie further from one edge or both than is given, and one just inside the true gap may be missed. The edges' error also passes into the formation energies of charged states, and of those with a shallow or localised carrier.", "The remaining notes are on the crystal's structure and ground state.", "An estimate puts this formula's other structure higher. It rests on a stored DFT result in our DFT code's r²SCAN+rVV10, shifted by a fit to the scale of our DFT code's r²SCAN. Only the shift depends on a structure that a learned potential relaxed."]}, "run_times": {"this_property": ["Our DFT code, r²SCAN single point (16 atoms, 54 k-points): 16 s on 4 vCPUs (AMD EPYC).", "Our DFT code, HSE06 single point with band energies (16 atoms, 36 k-points, bands at 1 k-point): 32 s on 16 vCPUs (Intel Xeon).", "Our DFT code, r²SCAN single point with band energies (16 atoms, 108 k-points, bands at 4 k-points): 24 s on 4 vCPUs (AMD EPYC).", "Our DFT code, r²SCAN DFPT Γ-point phonons, permittivity and Born charges with their ground state (16 atoms, 54 k-points, 54-point k-mesh for the density and further k-points of its own for the field's response): 37 s on 16 vCPUs (AMD EPYC).", "pydefect, finite-size charge corrections, 14 runs: 2 to 3 s each on 4 vCPUs (Intel Xeon), summing to 33 s.", "Its runs, timed or not, include those on the perfect crystal, and any on an element, but not those behind its hull of competing phases."]}}